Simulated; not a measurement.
{"formula": "SrTa2O3(PO4)2", "space_group": "R-3m", "property": "Seebeck coefficient against doping and temperature", "of": {"carriers": "holes"}, "method": {"name": "Boltzmann equation at a constant relaxation time, on r²SCAN's bands with spin–orbit coupling", "program": "The DFT code and BoltzTraP2 26.3.1", "known_error": "In our only tests with gaps over 1 eV in r²SCAN, on three oxides and TiCoSb, whose gaps reach 2.2 eV, it fell short of all 14 measured coefficients, typically by a third. Our checks add no k-points between the lines that a note describes, so a value can occasionally be off by several times what they show, above all where many bands cross near an edge, as in a supercell."}, "notes": ["Each mass is that of one parabolic band with as many holes and the same conductivity or Seebeck coefficient.", "The values without an axis are for grains of all orientations side by side.", "While one sign of carrier conducts, the coefficient depends on how the relaxation time changes with energy, and not on its length. The second set of values has scattering in proportion to the density of states, which in doped crystals missed measurements by more, nearly always falling short, and sometimes had the wrong sign.", "Doping only moves the Fermi level in the static crystal's bands, which is crude at 10²¹ per cm³. Phonon drag and polarons are left out, and whether the crystal can be so doped or so heated isn't calculated.", "The remaining notes are on the crystal's structure and ground state.", "In a wide-gap oxide of Ti, V, Nb, Ta, Mo or W, the gap in r²SCAN is typically 0 to 15% below the measured edge of absorption, by our tests."], "caution": "Some of these results are doubtful; see the notes after them.", "structure": {"cell": {"a": 5.268, "c": 27.808}, "sites": [["Sr", "3a", 0, 0, 0], ["Ta", "6c", 0, 0, 0.1272], ["P", "6c", 0, 0, 0.3937], ["O", "6c", 0, 0, 0.3398], ["O", "9d", 0.5, 0, 0.5], ["O", "18h", 0.1594, 0.8406, 0.5866]], "relaxed_in": "r²SCAN", "starting_structure": "a calculated one, made by putting other elements into a structure from the Materials Project or the Crystallography Open Database and relaxing it with the learned potential PET-OMat"}, "values": {"net_doping_per_cm3": [1e+18, 1e+19, 1e+20, 1e+21], "seebeck_coefficient_microvolt_per_K": {"300 K": [749, 550, 352, 154], "600 K": [793, 594, 396, 195], "900 K": [825, 626, 428, 229]}, "seebeck_coefficient_with_scattering_by_density_of_states_microvolt_per_K": {"300 K": [676, 478, 287, 123], "600 K": [773, 574, 377, 185], "900 K": [818, 620, 422, 227]}, "seebeck_coefficient_by_axis_microvolt_per_K": {"a": {"300 K": [747, 549, 351, 151], "600 K": [792, 594, 395, 195], "900 K": [827, 629, 430, 232]}, "c": {"300 K": [751, 553, 355, 159], "600 K": [793, 595, 396, 195], "900 K": [821, 622, 424, 224]}}, "conductivity_over_relaxation_time_1e18_per_ohm_m_s": {"300 K": [0.011, 0.11, 1.1, 10], "600 K": [0.0077, 0.077, 0.77, 7.0], "900 K": [0.0058, 0.058, 0.58, 5.4]}, "conductivity_over_relaxation_time_by_axis_1e18_per_ohm_m_s": {"a": {"300 K": [0.011, 0.11, 1.1, 10], "600 K": [0.0074, 0.074, 0.73, 6.7], "900 K": [0.0056, 0.056, 0.56, 5.2]}, "c": {"300 K": [0.012, 0.12, 1.2, 11], "600 K": [0.0084, 0.084, 0.84, 7.7], "900 K": [0.0063, 0.063, 0.63, 5.8]}}, "fermi_level_below_the_valence_band_top_eV": {"300 K": [-0.15, -0.09, -0.03, 0.04], "600 K": [-0.37, -0.25, -0.13, -0.01], "900 K": [-0.61, -0.43, -0.25, -0.06]}, "conductivity_mass_in_electron_masses": {"300 K": [2.5, 2.5, 2.5, 2.7], "600 K": [3.6, 3.6, 3.7, 4.0], "900 K": [4.8, 4.8, 4.9, 5.2]}, "seebeck_mass_in_electron_masses": {"300 K": [7.2, 7.2, 7.2, 6.3], "600 K": [5.1, 5.1, 5.0, 4.6], "900 K": [4.3, 4.3, 4.3, 4.1]}, "highest_power_factor_over_relaxation_time_1e10_W_per_m_K2_s": {"300 K": 26, "600 K": 27, "900 K": 28}, "doping_at_that_power_factor_per_cm3": {"300 K": 7e+20, "600 K": 1e+21, "900 K": 1e+21}, "seebeck_coefficient_at_that_power_factor_microvolt_per_K": {"300 K": 184, "600 K": 195, "900 K": 229}, "gap_of_these_bands_eV": 3.08}, "ground_state": {"method": "r²SCAN", "program": "dft", "energy_above_hull_meV_per_atom": 32, "magnetic_order": "none"}, "notes_on_the_results": {"notes": ["The bands have a gap of 3.08 eV, against a gap of 3.17 eV without spin–orbit coupling.", "Within 0.3 eV of their top, the valence bands have maxima at Γ (one valley), at Γ (one valley, 0.02 eV lower), at Γ (one valley, 0.19 eV lower) and at the zone-boundary point k = (0, 0, 1.5) (one valley, 0.29 eV lower). Here k is in the reciprocal axes of the conventional cell. Valleys with a barrier of under 15 meV between them count as one. Where two bands cross, the interpolation can make the crossing look like a valley.", "The sums count the calculated bands' states within 1.2 eV of the band edges, with BoltzTraP2's limit on the Fermi function's argument (fd._FD_XMAX) set to 60. For the second set, our script finds the mean squared velocity at each energy in bins of 0.005 meV, on up to eight randomly shifted k-meshes.", "BoltzTraP2 interpolated the bands from 246 k-points that symmetry leaves distinct, and misses further points near the edges by about 1 meV. The crystal's lattice planes lie up to 9.3 Å apart, so each k-point near a band edge was put on a line of 16 across the zone, at right angles to those planes. As a check, the sums were repeated with lines of half as many, and with a Fourier series that is smoother from one line to the next, each time with other random shifts. That changes the given tables of Seebeck coefficients and conductivities by 1% or less, with a coefficient's size taken as at least 86 μV/K and at most 500.", "The highest power factor is sought among the dopings of 10¹⁷ to 10²¹ per cm³ that give the coefficient the carriers' own sign, and leave the Fermi level within 0.5 eV of the gap. At 600 and 900 K it is still rising at one of those limits."]}, "run_times": {"this_property": ["r²SCAN+SOC single point with band energies, 2 runs (16 atoms, 49 k-points): 12 s (bands at 28 k-points) and 90 s (bands at 108 k-points) on 16 vCPUs.", "r²SCAN+SOC single point with band energies (16 atoms, 49 k-points, bands at 148 k-points): 92 s on 16 vCPUs (Intel Xeon).", "BoltzTraP2, band interpolation and Boltzmann transport, 3 runs (16 atoms, 12 bands): from 26 s to 27 s (both of those: 246 irreducible k-points) on 4 vCPUs (AMD EPYC), summing to 80 s.", "BoltzTraP2, band interpolation and search for valleys (16 atoms, 12 bands, 104 irreducible k-points): 3 s on 4 vCPUs (Intel Xeon).", "Together these used 57 vCPU-minutes."]}}